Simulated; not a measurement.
{"formula": "SnO2", "space_group": "P4_2/mnm", "property": "point defect", "of": {"defect": "Be on Sn's site"}, "method": {"name": "r²SCAN supercell at one k-point, searched from several starting structures in PBEsol, corrected for its size, and set against HSE06's band edges, with the energies of the states that are stable or nearly so from a larger supercell of 144 atoms", "program": "VASP 6.6.1, with our DFT code for the band edges and the permittivity, and pydefect 0.10.1 for the correction", "known_error": "This sort of defect wasn't checked systematically, but donors' levels deeper than 0.1 eV were 0.4 eV from measured ones on average, and anion vacancies' 0.6 eV, and localised holes were up to 0.8 eV too deep; formation energies were 0.5 eV off for Schottky and Frenkel pairs, nearly all in halides, and a like calculation of neutral oxygen vacancies was 0.8 eV off; those tests had no larger supercell."}, "notes": ["Charges from +2 to −2 were calculated, in a supercell of 72 atoms whose images lie 9.5 Å apart. There, at one mean-value k-point, away from Γ, VASP relaxed 25 defect structures with PBEsol, and then, with r²SCAN, the best at each charge that the defect held. A relaxation stops, often at its first step in the second functional, once it is predicted to gain under 4 meV more in the first or 8 meV in the second, and that gain is counted. One that runs out of steps may have up to 50 meV left. The size correction (after Kumagai and Oba) uses a static permittivity of 9.6 to 11.9 by axis.", "O₂ is taken as no richer than at 1000 K and 1 bar, and all else is at 0 K.", "The remaining notes are on the crystal's structure and ground state.", "The gap of an oxide of Zn, Cd, In or tetravalent Sn in r²SCAN is often half the real one."], "caution": "Some of these results are doubtful; see the notes after them.", "values": {"host_band_gap_eV": 2.84, "stable_charges": null, "transition_levels": [{"charges": "+2/+1", "above_valence_band_eV": 0.8, "below_conduction_band_eV": 2.04}, {"charges": "+1/0", "above_valence_band_eV": null, "below_conduction_band_eV": null}, {"charges": "0/-1", "above_valence_band_eV": null, "below_conduction_band_eV": null}, {"charges": "-1/-2", "above_valence_band_eV": 1.78, "below_conduction_band_eV": 1.05, "kind": "hole localised at the defect"}], "formation_energy_with_fermi_level_at_valence_band_top_eV": {"+2": 3.31, "+1": 4.11, "0": null, "-1": 6.74, "-2": 8.53}, "formation_energy_with_fermi_level_in_mid_gap_eV": null, "growth_for_these_energies": {"favours_the_defect": "most", "chemical_potentials_from_elements_at_0_K_eV": {"Be": -4.86, "Sn": -3.41}, "in_equilibrium_with": ["O₂ gas at 1000 K and 1 bar", "solid BeO from the Materials Project"]}, "unpaired_electrons": {"+2": 0, "+1": 1, "0": 0, "-1": 1, "-2": 0}}, "structure": {"cell": {"a": 4.76, "c": 3.201}, "sites": [["Sn", "2a", 0, 0, 0], ["O", "4f", 0.3059, 0.3059, 0]], "relaxed_in": "r²SCAN", "starting_structure": "a measured one from the Crystallography Open Database"}, "ground_state": {"method": "r²SCAN", "program": "our DFT code", "energy_above_hull_meV_per_atom": 0, "magnetic_order": "none"}, "notes_on_the_results": {"notes": ["Aligned by the mean electrostatic potential, HSE06's valence-band top lies 0.90 eV below r²SCAN's, and its conduction-band bottom 0.15 eV above r²SCAN's, whose gap is 1.80 eV with the supercell's settings. These values leave out spin–orbit coupling, which hardly changes the ground state's gap. Unless it is said below, a deep level stays put while those edges move, so its depth changes by that edge's shift.", "With r²SCAN, VASP also relaxed the states that are stable or nearly so in a larger supercell, of 144 atoms whose images lie 13.5 Å apart, and corrected them likewise. That changed their energies by +0.03 eV at +2, 0.00 eV at +1, −0.01 eV at 0, −0.07 eV at −1, +0.06 eV at −1 with the hole trapped and −0.01 eV at −2. The results include those changes, while the structures, the relaxation that follows a capture and any other state's energy are the first cell's. Counting from the valence-band top, the first cell alone gave (+2/+1) at 0.83 eV; (+1/−1) unsettled at 1.29 eV; (−1/−2) at 1.86 eV.", "The charges' crossing (+1/−2) lies 1.47 eV above the valence-band top. At the level (−1/−2) the hole is localised on a single O (one with 2 Sn neighbours). Its energy is taken from the orbital that it empties, in the distorted cell with that orbital filled, since r²SCAN would spread it out, and moves with the valence-band top from r²SCAN to HSE06.", "At a charge of −2, it has 3 O at 1.66 to 1.68 Å, where Sn had 6 O at 2.06 Å (of which 3 O are now 2.47 to 2.50 Å away), and lies 0.6 Å off the site. At a charge of +1, with one unpaired electron and 80% of the atoms' spin on two O, it has 4 O at 1.62 to 1.73 Å, where Sn had 6 O at 2.06 Å (of which 2 O are now 2.48 to 2.62 Å away), and lies 0.7 Å off the site, and one O atom has moved 1.6 Å towards the defect's site, and two O have formed a bond of 1.43 Å. At a charge of +2, it has 4 O at 1.57 to 1.74 Å, where Sn had 6 O at 2.06 Å (of which 2 O are now 2.52 to 2.56 Å away), and lies 0.8 Å off the site, and one O atom has moved 1.7 Å towards the defect's site, and two O have formed a bond of 1.49 Å. At a charge of −1 the defect has the localised hole. 83% of its orbital is on one O. The O's 2 bonds to Sn, of 1.98 Å, lengthen by 0.09 Å. The angle between those two bonds opens from 132° to 140°.", "At a charge of 0 it or the atoms near it can rearrange, but the best such structure that was found misses being stable by 0.28 eV where it comes nearest: it has 4 O at 1.67 to 1.94 Å, where Sn had 6 O at 2.06 Å (of which 2 O are now 2.48 to 2.56 Å away), and lies 0.6 Å off the site, and one O atom has moved 1.2 Å off its site, and two O have formed a bond of 1.49 Å.", "The following capture's numbers are only for information, and aren't settled, since the energy of one of its two charges isn't. At a charge of 0 the defect can capture a hole from the valence-band top, which frees 1.60 eV. The atoms then move, by 4.9 amu^½ Å in mass-weighted distance, and give 0.97 eV to phonons, so the emission peaks at 0.63 eV. Of that relaxation, 0.25 eV is the correction for the cell's size, mostly for the ions' polarisation beyond it. The motion and its forces are only those within the cell. By the forces that set off that motion, the phonons' mean energy is 29 meV, and so the Huang–Rhys factor is 33. That makes the band 0.40 eV wide at half its height in the cold, and 0.55 eV at 300 K. The two states' parabolas cross 0.10 eV up, which is the classical barrier to capture without light. Any error in HSE06's gap passes into these energies. This capture is at the level (+1/0), 1.60 eV above the valence-band top and 1.24 eV below the conduction-band bottom. That isn't among the levels above, since the state at a charge of 0 misses being stable by 0.28 eV where it comes nearest. In that state, it has 4 O at 1.67 to 1.94 Å, where Sn had 6 O at 2.06 Å (of which 2 O are now 2.48 to 2.56 Å away), and lies 0.6 Å off the site, and one O atom has moved 1.2 Å off its site, and two O have formed a bond of 1.49 Å.", "The closed shell at a charge of 0 came out unstable beside a stable open one, from whose structure it wasn't started. So a lower form or spin of it may have been missed, and its energy and levels aren't settled. That charge may be the lowest in mid-gap, so the energy there isn't settled. By this method a hole also traps itself in the perfect crystal, by 0.19 eV, so no more than the rest of its depth binds it to the defect.", "These numbers aren't settled, and are only for information. The charges that came out stable are +2, +1, −1 and −2. With the Fermi level at the valence-band top, the formation energy came out at 5.71 eV at a charge of 0. Counted from the valence-band top, the runs put the level (+1/−1) at 1.32 eV. In mid-gap the formation energy came out at 5.32 eV.", "The level (+2/+1) lies inside r²SCAN's own valence band, and would leave the gap if it moved with that edge to HSE06's. This Be has no valence electron left to give once the defect's charge is −2, so at +2 the further holes are on the host's atoms. Only the nearest neighbours are listed, so longer bonds may be left out. HSE06 often makes so wide a gap too narrow, by a few tenths of an eV or, in the widest, by over 2 eV, so levels may lie further from one edge or both than is given, and one just inside the true gap may be missed. The edges' error also passes into the formation energies of charged states, and of those with a shallow or localised carrier.", "This defect has no settled list of stable charges in r²SCAN, HSE06 or DD-RSH-CAM, so the functionals aren't compared on those, or on whether it has donor or acceptor levels. Of the levels that can be compared, (+2/+1) differs most: r²SCAN, HSE06 and DD-RSH-CAM put it 28%, 39% and 52% of the way up their gaps, and differ by 24% of the gap. Levels that aren't settled in r²SCAN, HSE06 or DD-RSH-CAM are left out of this comparison, and the functionals may differ more on those. These results aren't independent: each hybrid starts from r²SCAN's structures and spins and tries no other charge, and r²SCAN takes HSE06's band edges.", "Across a series of dopants on Sn's site in this crystal, r²SCAN, HSE06 and DD-RSH-CAM only partly agree on the trend of the levels that all three give as values. Among 12 dopants, 15 pairs of those levels have the same charges and lie at least 5% of the gap apart in some functional, and all three put 10 of these pairs in the same order. That leaves out any level that one of them doesn't settle, on which they may agree less. On whether a dopant can turn positive, negative, both or neither anywhere in the gap, they agree for 8 of the 12 whose stable charges all three give."]}, "run_times": {"this_property": ["Our DFT code, r²SCAN single point (6 atoms, 175 k-points): 2 s on 4 vCPUs (AMD EPYC).", "Our DFT code, HSE06 single point (6 atoms, 175 k-points): 9 s on 16 vCPUs (AMD EPYC).", "Our DFT code, r²SCAN single point with band energies (6 atoms, 250 k-points, bands at 4 k-points): 5 s on 4 vCPUs (AMD EPYC).", "Our DFT code, r²SCAN DFPT Γ-point phonons, permittivity and Born charges with their ground state (6 atoms, 192 k-points, further k-points of its own for the field's response): 4 s on one H100 GPU.", "pydefect, finite-size charge corrections, 41 runs: 2 to 5 s each on 4 vCPUs (AMD EPYC), summing to 2.0 min.", "Its runs, timed or not, include those on the perfect crystal, and any on an element, but not those behind its hull of competing phases."]}}